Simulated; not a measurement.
{"formula": "CsPbBr3", "space_group": "P4/mbm", "property": "Seebeck coefficient against doping and temperature", "of": {"carriers": "electrons"}, "method": {"name": "Boltzmann equation at a constant relaxation time, on r²SCAN's bands with spin–orbit coupling and without rVV10", "program": "The DFT code and BoltzTraP2 26.3.1", "known_error": "In our only tests with gaps over 1 eV in r²SCAN, on three oxides and TiCoSb, whose gaps reach 2.2 eV, it fell short of all 14 measured coefficients, typically by a third. Our checks add no k-points between the lines that a note describes, so a value can occasionally be off by several times what they show, above all where many bands cross near an edge, as in a supercell."}, "notes": ["Each mass is that of one parabolic band with as many electrons and the same conductivity or Seebeck coefficient.", "The values without an axis are for grains of all orientations side by side.", "While one sign of carrier conducts, the coefficient depends on how the relaxation time changes with energy, and not on its length. The second set of values has scattering in proportion to the density of states, which in doped crystals missed measurements by more, nearly always falling short, and sometimes had the wrong sign.", "Doping only moves the Fermi level in the static crystal's bands, which is crude at 10²¹ per cm³. Phonon drag and polarons are left out, and whether the crystal can be so doped or so heated isn't calculated.", "The remaining notes are on the crystal's structure and ground state.", "Without spin–orbit coupling, the gap in r²SCAN+rVV10 of a halide of Tl or Pb is typically about 10% too narrow.", "With spin–orbit coupling a gap in r²SCAN+rVV10 is usually too narrow, so it needn't be nearer the real one than the gap without."], "caution": "Some of these results are doubtful; see the notes after them.", "values": {"net_doping_per_cm3": [1e+18, 1e+19, 1e+20, 1e+21], "seebeck_coefficient_microvolt_per_K": {"300 K": [-294, -124, -38, null], "600 K": [-391, -205, -77, null], "900 K": [-455, -264, -116, null]}, "seebeck_coefficient_with_scattering_by_density_of_states_microvolt_per_K": {"300 K": [-242, -79, -10, null], "600 K": [-329, -144, -25, null], "900 K": [-383, -192, -45, null]}, "seebeck_coefficient_by_axis_microvolt_per_K": {"a": {"300 K": [-293, -123, -37, null], "600 K": [-389, -203, -75, null], "900 K": [-452, -261, -112, null]}, "c": {"300 K": [-296, -125, -40, null], "600 K": [-394, -207, -79, null], "900 K": [-458, -267, -119, null]}}, "conductivity_over_relaxation_time_1e18_per_ohm_m_s": {"300 K": [0.13, 1.2, 8.7, null], "600 K": [0.11, 1.1, 8.4, null], "900 K": [0.1, 0.98, 8.1, null]}, "conductivity_over_relaxation_time_by_axis_1e18_per_ohm_m_s": {"a": {"300 K": [0.1, 0.97, 6.9, null], "600 K": [0.092, 0.88, 6.7, null], "900 K": [0.082, 0.79, 6.3, null]}, "c": {"300 K": [0.17, 1.6, 12, null], "600 K": [0.16, 1.5, 12, null], "900 K": [0.14, 1.4, 12, null]}}, "undoped_seebeck_coefficient_microvolt_per_K": {"600 K": -12, "900 K": -18}, "undoped_seebeck_coefficient_with_scattering_by_density_of_states_microvolt_per_K": {"600 K": 4, "900 K": -7}, "undoped_seebeck_coefficient_by_axis_microvolt_per_K": {"a": {"600 K": 63, "900 K": 46}, "c": {"600 K": -116, "900 K": -105}}, "undoped_conductivity_over_relaxation_time_1e18_per_ohm_m_s": {"600 K": 4e-05, "900 K": 0.0026}, "undoped_conductivity_over_relaxation_time_by_axis_1e18_per_ohm_m_s": {"a": {"600 K": 3.5e-05, "900 K": 0.0022}, "c": {"600 K": 5.1e-05, "900 K": 0.0032}}, "undoped_carriers_of_each_sign_per_cm3": {"600 K": 180000000000000.0, "900 K": 1.3e+16}, "fermi_level_above_the_conduction_band_bottom_eV": {"300 K": [-0.02, 0.07, 0.29, null], "600 K": [-0.1, 0.03, 0.27, null], "900 K": [-0.21, -0.02, 0.25, null]}, "conductivity_mass_in_electron_masses": {"300 K": [0.22, 0.24, 0.32, null], "600 K": [0.25, 0.26, 0.33, null], "900 K": [0.28, 0.29, 0.35, null]}, "seebeck_mass_in_electron_masses": {"300 K": [0.21, 0.22, 0.28, null], "600 K": [0.23, 0.23, 0.29, null], "900 K": [0.25, 0.25, 0.31, null]}, "highest_power_factor_over_relaxation_time_1e10_W_per_m_K2_s": {"300 K": 1.8, "600 K": 5.7, "900 K": 13}, "doping_at_that_power_factor_per_cm3": {"300 K": 9e+18, "600 K": 3e+20, "900 K": 3e+20}, "seebeck_coefficient_at_that_power_factor_microvolt_per_K": {"300 K": -131, "600 K": -52, "900 K": -77}, "with_a_coefficient_of_at_least_100_microvolt_per_K": {"highest_power_factor_over_relaxation_time_1e10_W_per_m_K2_s": {"600 K": 5.2, "900 K": 11}, "doping_at_that_power_factor_per_cm3": {"600 K": 4e+19, "900 K": 1e+20}, "seebeck_coefficient_at_that_power_factor_microvolt_per_K": {"600 K": -122, "900 K": -100}}, "gap_of_these_bands_eV": 1.1}, "structure": {"cell": {"a": 8.115, "c": 5.999}, "sites": [["Cs", "2c", 0, 0.5, 0.5], ["Pb", "2a", 0, 0, 0], ["Br", "2b", 0, 0, 0.5], ["Br", "4g", 0.1837, 0.6837, 0]], "relaxed_in": "r²SCAN+rVV10", "starting_structure": "a calculated one from the Materials Cloud three-dimensional crystals database, as copied in the data set Massive Atomic Diversity"}, "ground_state": {"method": "r²SCAN+rVV10", "program": "dft", "energy_above_hull_meV_per_atom": 19, "magnetic_order": "none"}, "notes_on_the_results": {"notes": ["The bands have a gap of 1.10 eV, against a gap of 2.12 eV without spin–orbit coupling.", "Within 0.3 eV of their bottom, the conduction bands have minima at Z (one valley). Valleys with a barrier of under 15 meV between them count as one. Where two bands cross, the interpolation can make the crossing look like a valley.", "The sums count the calculated bands' states within 1.2 eV of the band edges, with BoltzTraP2's limit on the Fermi function's argument (fd._FD_XMAX) set to 60. For the second set, our script finds the mean squared velocity at each energy in bins of 0.005 meV, on up to eight randomly shifted k-meshes.", "BoltzTraP2 interpolated the bands from 303 k-points that symmetry leaves distinct, and misses further points near the edges by about 1 meV. The crystal's lattice planes lie up to 8.1 Å apart, so each k-point near a band edge was put on a line of 20 across the zone, at right angles to those planes. As a check, the sums were repeated with lines of half as many, with other random shifts. That changes the given tables of Seebeck coefficients and conductivities by 1% or less, with a coefficient's size taken as at least 86 μV/K and at most 500.", "The undoped values hang on the gap, and the coefficient above all on the assumption that electrons and holes have the same relaxation time. At 600 K the two sets disagree even in its sign, so the bands alone don't settle it. At 600 and 900 K they hold only for a perfect crystal, since a real one's defects can outnumber so few carriers. At 300 K so few carriers cross the gap that they aren't given.", "A null Seebeck coefficient at one doping is where the Fermi level would lie over 0.5 eV beyond the gap, which wasn't calculated.", "The highest power factor is sought among the dopings of 10¹⁷ to 10²¹ per cm³ that give the coefficient the carriers' own sign, and leave the Fermi level within 0.5 eV of the gap. At 600 and 900 K it is still rising at one of those limits. At 600 and 900 K its coefficient is under 100 μV/K in size, so the carriers' own conduction of heat would leave a poor thermoelectric.", "The remaining notes are on the crystal's structure and ground state.", "The crystal lies 19 meV per atom above another structure of this formula, one from the Materials Project in space group Pnma."]}, "run_times": {"this_property": ["r²SCAN single point, 2 runs (10 atoms): 7 s (24 k-points) and 12 s (175 k-points) on 4 vCPUs (AMD EPYC).", "r²SCAN single point with band energies (10 atoms, 24 k-points, bands at 59 k-points): 8 s on 16 vCPUs (AMD EPYC).", "r²SCAN single point with band energies (10 atoms, 24 k-points, bands at 15 k-points): 10 s on 4 vCPUs (AMD EPYC).", "r²SCAN+SOC single point with band energies, 3 runs (10 atoms, 24 k-points): from 15 s (bands at 24 k-points) to 19 s (bands at 61 k-points) on 16 vCPUs (Intel Xeon), summing to 50 s.", "r²SCAN+SOC single point with band energies (10 atoms, 24 k-points, bands at 226 k-points): 66 s on 16 vCPUs (Intel Xeon).", "BoltzTraP2, band interpolation and Boltzmann transport, 2 runs (10 atoms, 4 bands): 6 s (303 irreducible k-points) and 7 s (202 irreducible k-points) on 4 vCPUs (Intel Xeon).", "BoltzTraP2, band interpolation and search for valleys (10 atoms, 4 bands, 83 irreducible k-points): 2 s on 4 vCPUs (AMD EPYC).", "Together these used 36 vCPU-minutes."]}}